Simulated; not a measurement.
{"formula": "Co4B3", "space_group": "C2/c", "property": "relaxed structure and formation energy", "method": {"name": "r²SCAN", "program": "dft", "known_error": "On magnetic metals in our tests, it missed measured formation enthalpies by 0.08 eV per atom and volumes by 2% on average. Its competing phases and elements may have used any of our builds. Put on one zero, their energies agreed within 0.13 meV per atom in nine of ten, but about one magnetic run in fifty ended in another state."}, "notes": ["A learned potential took the relaxation's first steps, and DFT finished it. No distortion of lower symmetry was looked for, except any that an order of spins or orbitals brings, so the crystal may be unstable against one.", "The hull is built from a list of measured and predicted phases of these elements, in the same method. Most of those were relaxed by a learned potential and then loosely by DFT, which in a few left the potential's cell as it was.", "In our tests the cohesive energies of 22 transition metals missed by 0.4 eV per atom on average, and a compound carries its elements' errors in proportion.", "A label such as Co1 counts that element's sites, in the structure's order.", "r²SCAN puts the magnetic metals Cr, Fe and Co too low in energy beside many of their compounds, so one that has been made can seem unstable, most of all where that element is among its competing phases. In our tests, the formation energies of CoSb, Co₂P, Zr₂Co, HfCo₂, FeGe, FeSi and Cr₃Si lay about 0.1 to 0.2 eV per atom above measured ones, but those of Pt's alloys with Cr or Fe (CrPt₃, FePt, FePt₃ and Fe₃Pt) lay about as far below.", "r²SCAN can give a metal moments that are too large, or that the real one lacks, and can choose the wrong order."], "caution": "Some of these results are doubtful; see the notes after them.", "values": {"formation_energy_eV_per_atom": -0.17, "energy_above_hull_meV_per_atom": 76, "cohesive_energy_eV_per_atom": 5.52, "band_gap_eV": 0.0, "states_at_fermi_level_per_eV_per_atom": 0.23, "unenhanced_sommerfeld_coefficient_mJ_per_K2_per_mol_of_atoms": 0.54, "density_g_per_cm3": 7.72, "volume_Å3_per_atom": 8.24, "magnetic_order": "antiferromagnetic", "kind_of_order_is_decided_in_this_method": true, "net_moment_μB_per_formula_unit": 0.0, "dimensions_of_bonding": 3, "is_polar": false, "nearest_neighbours_Å": {"B–B": 1.85, "Co–B": 1.98}, "neighbours": {"Co1": "6 B at 2.06 to 2.36 Å and 8 Co at 2.49 to 2.73 Å", "Co2": "5 B at 1.98 to 2.11 Å and 8 Co at 2.49 to 2.73 Å", "B1": "2 B at 1.91 Å and 8 Co at 2.05 to 2.36 Å", "B2": "2 B at 1.85 and 1.91 Å and 7 Co at 1.98 to 2.16 Å"}, "lowest_mixture_of_other_formulas": [{"formula": "CoB", "space_group": "Pnma", "share_of_atoms": 0.857, "formation_energy_eV_per_atom": -0.287, "structure_is_from": "the Materials Project"}, {"formula": "Co", "share_of_atoms": 0.143}], "energy_above_that_mixture_meV_per_atom": 76}, "structure": {"cell": {"a": 6.267, "b": 4.954, "c": 7.533, "beta": 99.57}, "sites": [["Co", "8f", 0.0481, 0.2449, 0.4807], ["Co", "8f", 0.2082, 0.4203, 0.7839], ["B", "4e", 0, 0.918, 0.25], ["B", "8f", 0.2375, 0.0831, 0.9442]], "relaxed_in": "r²SCAN", "before_relaxation": {"source": "a calculated one from the Open Quantum Materials Database", "space_group": "C2/c", "cell": {"a": 6.304, "b": 4.896, "c": 7.659, "beta": 100.96}, "sites": [["Co", "8f", 0.0427, 0.2444, 0.4868], ["Co", "8f", 0.2041, 0.431, 0.7889], ["B", "4e", 0, 0.9234, 0.25], ["B", "8f", 0.2356, 0.0771, 0.9403]]}}, "notes_on_the_results": {"notes": ["The states at the Fermi level are averaged over about 0.1 eV. Its bands overlap so little that this average may be what gives it most of them, so they and the Sommerfeld coefficient are only rough.", "The formation energy is relative to ferromagnetic fcc Co (lower in r²SCAN than its usual form) and α-rhombohedral B.", "Another structure of this formula, one built by analogy with a form of Ni₄B₃, in space group Pnma, lies 3 meV per atom below the crystal, which counts as a tie, and its volume is about 2% smaller.", "The relaxed crystal is itself among the listed phases, one built by analogy with a form of Ni₄B₃.", "Against the structure on which the magnetic orders were first compared, the lowest one's relaxation shifts atoms by up to 0.06 Å.", "It has no gap, as the valence and conduction bands overlap, by at least 0.13 eV."]}, "run_times": {"relaxation_and_ground_state": ["The learned potential PET-OMat, first guess at the structure, which DFT may not use (14 atoms): 11 s on 4 vCPUs (AMD EPYC).", "r²SCAN single point, 18 runs: from 8 s (14 atoms, 75 k-points, spin-polarised) to 2.6 min (56 atoms, 72 k-points, spin-polarised, light settings) on 4 vCPUs, summing to 18 min.", "r²SCAN single point, 4 runs (spin-polarised): from 10 s (28 atoms, 144 k-points, light settings) to 30 s (14 atoms, 845 k-points) on 16 vCPUs, summing to 97 s.", "r²SCAN relaxation, 2 runs (spin-polarised): 38 s (14 atoms, 360 k-points, 7 steps) and 39 s (28 atoms, 168 k-points, 6 steps) on 16 vCPUs (AMD EPYC).", "r²SCAN relaxation (28 atoms, 168 k-points, spin-polarised, 6 steps): 5 s on one H100 GPU.", "r²SCAN single point (14 atoms, 288 k-points, spin-polarised, light settings): 2.8 min on 16 vCPUs (Intel Xeon).", "r²SCAN single point with band energies, 2 runs (28 atoms, 400 k-points, spin-polarised): 58 s (bands at 34 k-points) and 1.9 min (bands at 306 k-points) on 16 vCPUs (AMD EPYC).", "r²SCAN single point with band energies (28 atoms, 400 k-points, bands at 44 k-points, spin-polarised): 5 s on one H100 GPU.", "Together these used 3.5 vCPU-hours and 9 s of an H100."]}}